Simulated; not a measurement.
{"formula": "Cs3Hg2Cl2F5", "space_group": "I4/mmm", "property": "band gap", "method": {"name": "HSE06, without phonons or spin–orbit coupling, but for the values that name the coupling", "program": "dft", "known_error": "In our tests on 150 semiconductors to which it gave 1 to 4 eV, HSE06 missed the measured gap by 0.3 eV on average, and was up to about 1 eV too narrow in ionic ones."}, "notes": ["The change that spin–orbit coupling makes to the gap is from HSE06 made self-consistent with it.", "In our tests on 16 gaps under 4 eV, HSE06 with the coupling was 0.2 eV narrower than measured on average, and it can be 1 eV narrower in an ionic crystal.", "Coordinates of k are in the reciprocal axes of the conventional cell."], "structure": {"cell": {"a": 4.745, "c": 24.564}, "sites": [["Cs", "2a", 0, 0, 0], ["Cs", "4e", 0, 0, 0.1648], ["Hg", "4e", 0, 0, 0.4094], ["Cl", "4e", 0, 0, 0.3069], ["F", "2b", 0, 0, 0.5], ["F", "8g", 0, 0.5, 0.0851]], "relaxed_in": "r²SCAN+rVV10", "starting_structure": "a calculated one from the Alexandria database"}, "values": {"band_gap_eV": 3.03, "gap_type": "indirect", "valence_top_at": "zone-boundary point k = (0.5, 0.5, 0)", "conduction_bottom_at": "Γ", "least_direct_gap_eV": 4.03, "least_direct_gap_at": "Γ", "band_gap_with_spin_orbit_eV": 2.95, "least_direct_gap_with_spin_orbit_eV": 3.94}, "ground_state": {"method": "r²SCAN+rVV10", "program": "dft", "energy_above_hull_meV_per_atom": 4, "band_gap_eV": 1.94, "band_gap_with_spin_orbit_eV": 1.86, "magnetic_order": "none"}, "run_times": {"this_property": ["HSE06 single point with band energies, 2 runs (12 atoms): 14 s (25 k-points, bands at 1 k-point) and 18 s (49 k-points, bands at 5 k-points) on 16 vCPUs.", "HSE06+SOC single point with band energies (12 atoms, 25 k-points, bands at 1 k-point): 62 s on 16 vCPUs (AMD EPYC).", "Together these used 25 vCPU-minutes."]}}